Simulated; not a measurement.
{"material": "amorphous Si₅₉Al₄₁ oxide", "nominal_atomic_percent": {"Al": 14.67, "O": 64.22, "Si": 21.11}, "how_its_cells_were_made": "The learned potential PET-MAD-S 1.6 cooled 6 melts of about 100 atoms (starting temperature 3700 to 4400 K) at 82 to 97 K/ps, with its pressure corrected to DFT's, to 45% of their starting temperature, and then to 300 K in a few ps. VASP, in r²SCAN+rVV10 without spin, then relaxed each glass's atoms and volume at 0 K. Springs kept the hot anions from pairing. So fast a quench leaves more disorder than a real glass has, and the composition may really crystallise or unmix.", "cell": "Number 5 of 6. One cell's values scatter about the glass's.", "atoms_in_the_cell": {"Al": 14, "O": 63, "Si": 21}, "structure": {"method": "A learned potential's quench, last relaxed in r²SCAN+rVV10 by our DFT code.", "cubic_cell_side_angstrom": 11.072, "positions_angstrom": {"Al": [[6.55, 0.79, 5.76], [10.28, 7.04, 9.9], [5.03, 3.53, 5.16], [4.21, 10.35, 0.96], [0.39, 2.98, 10.86], [3.33, 1.6, 6.98], [6.66, 4.2, 2.16], [7.75, 6.34, 9.2], [10.79, 0.88, 4.24], [6.05, 4.44, 10.49], [10.18, 5.5, 5.78], [5.08, 1.54, 3.01], [6.53, 1.47, 0.44], [1.94, 3.92, 6.66]], "O": [[6.36, 2.35, 2.01], [8.93, 7.65, 8.85], [10.12, 2.1, 7.52], [4.03, 6.65, 2.96], [7.81, 0.37, 0.26], [4.89, 8.91, 0.28], [1.8, 9.29, 6.19], [3.37, 2.8, 11.03], [10.79, 10.79, 5.47], [1.62, 2.21, 7.09], [9.73, 3.13, 10.78], [5.51, 6.72, 5.12], [3.52, 3.26, 6.04], [5.9, 2.63, 10.3], [5.25, 10.88, 2.47], [0.58, 4.75, 6.19], [0.97, 4.6, 10.5], [7.42, 4.57, 8.82], [6.99, 6.32, 7.28], [4.82, 4.68, 9.34], [3.56, 0.15, 6.06], [7.92, 1.78, 6.03], [4.87, 0.65, 11.06], [5.53, 8.58, 7.02], [0.77, 11.07, 7.87], [5.49, 1.87, 4.71], [4.3, 6.35, 7.37], [0.72, 8.9, 2.46], [6.19, 0.11, 7.32], [8.0, 9.22, 7.05], [5.31, 4.94, 1.15], [2.32, 10.54, 3.9], [6.15, 4.03, 6.36], [6.54, 10.48, 4.75], [2.85, 4.46, 2.01], [3.52, 2.0, 2.5], [5.95, 8.43, 3.14], [7.53, 8.77, 0.41], [1.15, 2.58, 1.29], [10.18, 2.37, 4.85], [0.8, 1.92, 9.58], [7.84, 10.23, 2.56], [5.12, 4.29, 3.52], [2.54, 10.47, 1.32], [3.95, 1.69, 8.61], [9.83, 9.75, 1.0], [7.67, 5.36, 2.95], [6.44, 9.41, 9.26], [0.31, 0.42, 2.73], [9.83, 4.94, 1.59], [9.39, 6.91, 6.38], [2.41, 4.75, 8.19], [11.05, 7.65, 0.2], [10.6, 8.95, 7.41], [2.85, 6.47, 9.73], [0.34, 6.46, 8.74], [6.36, 6.89, 10.11], [9.5, 7.43, 2.36], [7.5, 4.22, 0.49], [9.08, 5.79, 10.33], [10.04, 5.53, 4.11], [8.82, 4.21, 6.49], [3.9, 8.73, 4.75]], "Si": [[8.27, 10.09, 1.0], [6.22, 8.48, 10.57], [7.33, 4.64, 7.19], [6.55, 9.68, 7.67], [0.45, 10.03, 6.68], [0.47, 1.56, 8.1], [9.11, 4.47, 0.25], [9.29, 2.53, 6.19], [3.77, 5.63, 8.69], [9.21, 8.19, 7.3], [6.43, 9.96, 3.27], [9.23, 5.86, 2.8], [1.46, 10.36, 2.52], [4.81, 7.65, 3.98], [1.48, 5.6, 9.41], [5.59, 7.03, 6.69], [2.68, 2.9, 1.46], [4.37, 1.95, 10.11], [10.55, 8.38, 1.54], [2.95, 9.96, 5.25], [4.23, 5.15, 2.39]]}}, "density": {"method": "The volume that VASP's r²SCAN+rVV10 gave after the learned potential's quench.", "known_error": "It was 4% from the measured density (root mean square) in 45 oxide glasses and dense films.", "g_per_cm3": 2.42}, "thermal_conductivity": {"method": "Calculated by the harmonic theory of Allen and Feldman, in r²SCAN+rVV10 without spin, by our plane-wave PAW DFT code. That relaxed the cell's atoms again at its volume, to 0.003 eV/Å, and found its force constants by perturbation theory, at 500 eV and Γ. They were interpolated to 4×4×4 wavevectors, with the long-ranged forces of the Born charges. A mode's diffusivity sums its couplings to the others by the heat flux, and we gave that sum's delta function a Gaussian's standard deviation of 1.5 meV, which is four spacings of the lower half of the modes. The modes have Bose–Einstein statistics, and the structure is frozen at every temperature. Anharmonicity, the long free paths of sound waves, any electrons' heat and a film's interfaces are left out.", "known_error": "It usually reads low, and it failed its check on films. For about 55 bulk oxide glasses at room temperature, it gave a median 0.8 of the measured value, and 0.65 to 1.1 for eight in ten. About a quarter of those were measured as diffusivities, which we multiplied by our own heat capacities. For 19 oxide and nitride films the median was 0.8 too, but that range was 0.5 to 1.6, and it predicted the changes between one laboratory's films no better than assuming none. In–Zn and In–Ga–Zn oxides read 0.45 to 0.75, and no oxide of Hf or Zr could be checked. Other temperatures are nearly unchecked, and the cold values can be much lower still, as Si₃N₄'s was at 100 K.", "cautions": ["Some of these results are doubtful; see the notes after them."], "at_300_k_w_per_m_k": 0.934, "along_x_y_and_z_at_300_k_w_per_m_k": [0.963, 0.926, 0.914], "by_temperature_w_per_m_k": {"100 K": 0.437, "150 K": 0.626, "200 K": 0.762, "250 K": 0.86, "300 K": 0.934, "400 K": 1.04, "500 K": 1.1, "600 K": 1.14}, "notes_on_the_results": {"cautions": ["In this cell, some interpolated modes away from Γ are imaginary, and are left out."]}}, "dielectric_response": {"method": "Perturbation theory in r²SCAN+rVV10 by our DFT code, on a shifted 2×2×2 mesh, with the ions' part from the harmonic modes at Γ. One soft mode can dominate that part in a cell.", "known_error": "These weren't themselves checked against measurements. In 356 oxide cells both constants were a median 2% above those of a method in VASP, whose static constant erred by about 25% against measured oxides. That one was 1.6 to 1.8 times too high for five of nine films with much La or Zr, and only 0.4 to 0.6 of the four highest measured constants, those of Nb₂O₅, SrTa₂O₆, LaLuO₃ and a bismuth borate.", "electronic_dielectric_constant": 2.3, "static_dielectric_constant": 5.14, "mean_born_charges_e": {"Al": 2.67, "O": -1.64, "Si": 3.14}}, "run_times": ["r²SCAN+rVV10 relaxation, perturbation theory with a field and Allen–Feldman sums in our DFT code (98 atoms): 364 s on 16 vCPUs (AMD EPYC)."]}